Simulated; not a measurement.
{"formula": "Ca2Co", "space_group": "C2/m", "property": "electric field gradients and quadrupole couplings", "method": {"name": "r²SCAN+rVV10", "program": "dft", "known_error": "In our tests on 74 crystals, none a known magnet or with a U, 83 quadrupole couplings lay typically 10% from the measured ones, but small ones can be far off, and in four salts with nearly degenerate d orbitals Fe's Mössbauer splittings were mostly 1.6 to 3 times too large."}, "notes": ["The gradients are for atoms at rest. Vzz is the tensor's principal value of largest size. A coupling is the size of eQVzz/h, for the isotope's tabulated quadrupole moment Q (Stone, IAEA, INDC(NDS)-0833, 2021). A site's number counts its element's sites in the structure's order.", "The gradients are those of the magnetic state, whose order, uneven filling of the orbitals or slight distortion can give a site a gradient or an asymmetry that the structure's symmetry forbids. Where it makes a site's atoms differ, the largest is given. An NQR line leaves out the hyperfine field of that order, which would split it.", "The remaining notes are on the crystal's structure and ground state.", "r²SCAN puts the magnetic metals Cr, Fe and Co too low in energy beside many of their compounds, so one that has been made can seem unstable, most of all where that element is among its competing phases.", "r²SCAN+rVV10 can give a metal moments that are too large, or that the real one lacks, and can choose the wrong order."], "caution": "Some of these results are doubtful; see the notes after them.", "values": {"sites": {"Ca1": {"Vzz_1e21_V_per_m2": -2.27, "asymmetry": 0.87, "isotope": "43Ca", "quadrupole_coupling_size_MHz": 2.24, "highest_NQR_line_MHz": 0.44}, "Ca2": {"Vzz_1e21_V_per_m2": -1.75, "asymmetry": 0.83, "isotope": "43Ca", "quadrupole_coupling_size_MHz": 1.73, "highest_NQR_line_MHz": 0.342}, "Co": {"Vzz_1e21_V_per_m2": -2.27, "asymmetry": 0.31, "Vzz_axis": "along b", "isotope": "59Co", "quadrupole_coupling_size_MHz": 23.0, "highest_NQR_line_MHz": 4.88}}}, "structure": {"cell": {"a": 15.285, "b": 3.987, "c": 6.006, "beta": 101.67}, "sites": [["Ca", "4i", 0.086, 0, 0.2951], ["Ca", "4i", 0.3384, 0, 0.175], ["Co", "4i", 0.2617, 0, 0.5853]], "relaxed_in": "r²SCAN+rVV10", "starting_structure": "a calculated one from the Open Quantum Materials Database"}, "ground_state": {"method": "r²SCAN+rVV10", "program": "dft", "energy_above_hull_meV_per_atom": 129, "magnetic_order": "antiferromagnetic"}, "notes_on_the_results": {"notes": ["By Löwdin's projections, Co's d orbitals hold 7.84 electrons, and dxy + dx²−y² − (dxz + dyz)/2 − dz² is +0.02, with z along the axis of Vzz. These counts move charge from anions to cations, so they compare only between sites with like neighbours, and to about 0.03 electron. A positive imbalance makes Vzz more positive, but uneven p orbitals, which aren't counted, often outweigh it.", "At Ca1 and Ca2, a coarser mesh of k-points may change the gradient by up to a quarter, or by 0.04 × 10²¹ V/m² where it is small.", "Where the asymmetry is near 1, Vzz's sign and axis say little."]}, "run_times": {"this_property": ["r²SCAN+rVV10 single point with electric field gradients, 2 runs (12 atoms, spin-polarised): 2.0 min (300 k-points) and 5.0 min (540 k-points) on 16 vCPUs (AMD EPYC).", "r²SCAN+rVV10 single point (12 atoms, 320 k-points, spin-polarised): 3.3 min on 16 vCPUs (Intel Xeon).", "Together these used 2.8 vCPU-hours."]}}